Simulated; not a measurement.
{"formula": "Sr2Rh4ZnGe3", "space_group": "P-4m2", "property": "Bader charges", "method": {"name": "r²SCAN, with Bader's analysis of the density", "program": "our DFT code", "known_error": "In our tests on over 100 crystals, our DFT code's and VASP's mean charges of an element differed by 0.01 e in the median, and by about 0.3 e at most, in perchlorates, where our DFT code's match a calculation with all the electrons."}, "notes": ["Sites are numbered by element in the order of the structure's list, and are given only where an element's atoms differ by 0.05 e or more.", "A Bader charge is not an oxidation state: in a salt it's usually smaller, and in an alloy it also counts how the atoms share the space.", "Our own script averages the atoms' charges, and gives any maximum of the density on a bond between two like atoms of a non-metal or metalloid to those atoms.", "Electrons between the atoms, as in an electride, count as an atom's unless the density has a maximum there."], "structure": {"cell": {"a": 4.269, "c": 10.209}, "sites": [["Sr", "2g", 0, 0.5, 0.2512], ["Rh", "1a", 0, 0, 0], ["Rh", "1b", 0.5, 0.5, 0], ["Rh", "2g", 0, 0.5, 0.6287], ["Zn", "1c", 0.5, 0.5, 0.5], ["Ge", "1d", 0, 0, 0.5], ["Ge", "2g", 0, 0.5, 0.8757]], "relaxed_in": "r²SCAN", "starting_structure": "a calculated one from the Alexandria database"}, "values": {"mean_charges_e": {"Sr": 1.39, "Rh": -0.77, "Zn": 0.26, "Ge": 0.01}, "charges_of_unlike_sites_e": {"Rh1": -0.62, "Rh2": -0.61, "Rh3": -0.93}, "mean_basin_volumes_Å3": {"Sr": 17.3, "Rh": 21.2, "Zn": 14.2, "Ge": 17.5}}, "ground_state": {"method": "r²SCAN", "program": "our DFT code", "energy_above_hull_meV_per_atom": 10, "magnetic_order": "none"}, "run_times": {"this_property": ["Our DFT code, r²SCAN single point with Bader charges (10 atoms, 486 k-points): 42 s on 4 vCPUs (AMD EPYC)."]}}